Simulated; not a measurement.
{"formula": "PdGeIrO6", "space_group": "P-31c", "property": "relaxed structure and formation energy", "method": {"name": "r²SCAN", "program": "Our DFT code, and our DFT code for spin–orbit coupling, in r²SCAN's locally collinear form", "known_error": "On oxides and halides in our tests, it missed measured formation enthalpies by 0.07 eV per atom and volumes by 1% on average. Its competing phases and elements may have used any of our builds. Put on one zero, their energies agreed within 0.13 meV per atom in nine of ten, but about one magnetic run in fifty ended in another state."}, "notes": ["A learned potential took the relaxation's first steps, and DFT finished it. No distortion of lower symmetry was looked for, except any that an order of spins or orbitals brings, so the crystal may be unstable against one.", "The values with spin–orbit coupling rest on a further run, with no atom moved and the spins started along c. All the others leave it out. In our tests on six compounds, our DFT code and VASP differed by 0.01 eV per atom on average in the coupling's effect on the formation energy.", "The hull is built from a list of measured and predicted phases of these elements, in the same method. Most of those were relaxed by a learned potential and then loosely by DFT, which in a few left the potential's cell as it was.", "In our tests the cohesive energies of 22 transition metals missed by 0.4 eV per atom on average, and a compound carries its elements' errors in proportion.", "The states at the Fermi level are averaged over about 0.1 eV.", "Our list of phases has no other structure of this formula, so none was compared.", "Without a U, r²SCAN can turn an insulating oxide or halide with moments into a metal.", "The magnetic orders were compared without spin–orbit coupling, which is strong on Ir, and can change which is lowest.", "r²SCAN can give a metal moments that are too large, or that the real one lacks, and can choose the wrong order."], "caution": "Some of these results are doubtful; see the notes after them.", "structure": {"cell": {"a": 4.998, "c": 8.612}, "sites": [["Pd", "2b", 0, 0, 0], ["Ge", "2c", "1/3", "2/3", 0.25], ["Ir", "2d", "2/3", "1/3", 0.25], ["O", "12i", 0.0095, 0.3587, 0.1296]], "relaxed_in": "r²SCAN", "before_relaxation": {"source": "a calculated one from the Alexandria database", "space_group": "P-31c", "cell": {"a": 5.081, "c": 8.751}, "sites": [["Pd", "2b", 0, 0, 0], ["Ge", "2c", "1/3", "2/3", 0.25], ["Ir", "2d", "2/3", "1/3", 0.25], ["O", "12i", 0.0066, 0.36, 0.1298]]}}, "values": {"formation_energy_eV_per_atom": -0.971, "energy_above_hull_meV_per_atom": 114, "cohesive_energy_eV_per_atom": 4.54, "band_gap_eV": 0.0, "states_at_fermi_level_per_eV_per_atom": 0.29, "unenhanced_sommerfeld_coefficient_mJ_per_K2_per_mol_of_atoms": 0.68, "density_g_per_cm3": 8.33, "volume_Å3_per_atom": 10.35, "magnetic_order": "ferromagnetic", "kind_of_order_is_decided_in_this_method": true, "net_moment_μB_per_formula_unit": 1.0, "formation_energy_with_spin_orbit_eV_per_atom": -0.984, "band_gap_with_spin_orbit_eV": 0.0, "states_at_fermi_level_with_spin_orbit_per_eV_per_atom": 0.33, "dimensions_of_bonding": 3, "is_polar": false, "nearest_neighbours_Å": {"Ge–O": 1.89, "Ir–O": 1.95, "Pd–O": 2.09}, "neighbours": {"Pd": "6 O at 2.09 Å [PdO₆ octahedron, angles 86 to 94°]", "Ge": "6 O at 1.89 Å [GeO₆ octahedron, angles 84 to 93°]", "Ir": "6 O at 1.95 Å [IrO₆ octahedron, angles 81 to 94°]", "O": "1 Ge at 1.89 Å, 1 Ir at 1.95 Å and 1 Pd at 2.09 Å"}, "shortest_distances_of_other_pairs_Å": {"Ge–Ir": 2.89, "Pd–Ge": 3.6, "Pd–Ir": 3.6}, "lowest_mixture_of_other_formulas": [{"formula": "PdIrO4", "space_group": "P2/m", "share_of_atoms": 0.667, "formation_energy_eV_per_atom": -0.719, "structure_is_from": "our own calculations"}, {"formula": "GeO2", "space_group": "P4_2/mnm", "share_of_atoms": 0.333, "formation_energy_eV_per_atom": -1.818, "structure_is_from": "the Materials Project"}], "energy_above_that_mixture_meV_per_atom": 114}, "notes_on_the_results": {"notes": ["Through its 6 O, Pd shares corners with 6 Ge and 6 Ir. Through its 6 O, Ge shares edges with 3 Ir, and corners with 6 Pd. Through its 6 O, Ir shares edges with 3 Ge, and corners with 6 Pd.", "The formation energy is relative to fcc Pd (ferromagnetic in r²SCAN, unlike the real metal; the moments lower that metal by about 10 meV per Pd atom), diamond Ge, fcc Ir and O₂ molecules.", "The Pd and Ir ions lie on a symmetry axis and, by a rough count from the net moment, may have their d level partly filled, and no run started from a Jahn–Teller distortion that alternates from ion to ion. So r²SCAN could have missed a gap that needs such a distortion, or an order of the orbitals or charges.", "Its electrons could fill whole bands, but these overlap the next by at least 0.71 eV.", "The run with the coupling was started afresh, and also from larger moments. The starts ended within 0.1 meV per atom of each other, and the first is given.", "With spin–orbit coupling, Ir's spin density can point many ways within each atom, and r²SCAN has no unique form for that. The run with it takes the locally collinear form, which follows the spin's direction at each point. The gap and Ir's spin can depend strongly on that choice, and on the code. The projected form, which is our DFT code's default and takes only the spin along one axis, tends to give narrower gaps, and the multicollinear form wider ones. None is known to be the most accurate. We haven't tested this form's energies or densities of states against another code."]}, "run_times": {"relaxation_and_ground_state": ["The learned potential PET-MAD, first guess at the structure, which DFT may not use (18 atoms): 14 s on 4 vCPUs (AMD EPYC).", "Our DFT code, r²SCAN single point, 3 runs (18 atoms): from 12 s (75 k-points, spin-polarised) to 35 s (192 k-points, spin-polarised, light settings) on 4 vCPUs, summing to 63 s.", "Our DFT code, r²SCAN single point, 11 runs (spin-polarised): from 7 s (18 atoms, 196 k-points, light settings) to 80 s (36 atoms, 300 k-points) on 16 vCPUs (AMD EPYC), summing to 3.9 min.", "Our DFT code, r²SCAN relaxation, 2 runs (spin-polarised, 6 steps): 22 s (18 atoms, 320 k-points) and 53 s (36 atoms, 108 k-points) on 16 vCPUs (AMD EPYC).", "Our DFT code, r²SCAN single point with band energies, 6 runs (18 atoms, 600 k-points, spin-polarised): from 14 s (bands at 12 k-points) to 39 s (bands at 475 k-points) on 16 vCPUs (AMD EPYC), summing to 2.0 min.", "Our DFT code, r²SCAN single point (18 atoms, 144 k-points, with the density of states on a finer mesh, spin-polarised): 2.6 min on 4 vCPUs (Intel Xeon).", "Our DFT code, r²SCAN+SOC single point, 2 runs (18 atoms, 144 k-points, with the density of states on a finer mesh): 8.7 to 18 min each on 4 vCPUs (Intel Xeon).", "Together these used 4.0 vCPU-hours."]}}